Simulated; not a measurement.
{"formula": "Ce2Sm2C2I2Br3", "space_group": "C2/m", "property": "magnetic ground state among collinear orders", "method": {"name": "r²SCAN+rVV10", "program": "our DFT code", "known_error": "On compounds of Ce, Yb and the actinides in our tests, it told rightly whether a magnet has a net moment or is an antiferromagnet in 29 of 41, and gave moments to 30 of 43 that have no magnetic order. Its competing phases and elements may have used any of our builds. Put on one zero, their energies agreed within 0.13 meV per atom in nine of ten, but about one magnetic run in fifty ended in another state."}, "notes": ["The moments are spins alone, and a site's is that within a sphere whose radius is about 0.4 of its atom's shortest bond.", "The polarisation is averaged over about 0.1 eV.", "Sm is calculated as trivalent, with its 4f electrons held in the core, so their moment and levels are left out. Its PAW file is pslibrary's, regenerated with an added f projector that was set by agreement with VASP.", "The ground state's values with spin–orbit coupling are our DFT code's without it, plus the changes that VASP finds in r²SCAN, since our DFT code can't add it with our PAW files that hold 4f electrons in the core.", "r²SCAN+rVV10 can give a metal moments that are too large, or that the real one lacks, and can choose the wrong order.", "The moment on Ce is the spin alone, without the orbital moment, which opposes the spin and is usually larger."], "caution": "Some of these results are doubtful; see the notes after them.", "structure": {"cell": {"a": 19.577, "b": 3.954, "c": 8.275, "beta": 103.21}, "sites": [["Ce", "4i", 0.4978, 0, 0.2968], ["Sm", "4i", 0.1541, 0, 0.5885], ["C", "4i", 0.0366, 0, 0.5194], ["I", "4i", 0.3307, 0, 0.6965], ["Br", "2a", 0, 0, 0], ["Br", "4i", 0.3371, 0, 0.1497]], "relaxed_in": "r²SCAN+rVV10", "starting_structure": "a calculated one from the Open Quantum Materials Database"}, "values": {"magnetic_order_without_the_4f_moments_of_Sm": "ferromagnetic", "kind_of_order_is_decided_in_this_method": false, "net_moment_without_the_4f_moments_of_Sm_μB_per_formula_unit": 2.14, "magnetisation_without_the_4f_moments_of_Sm_T": 0.08, "site_moments_without_the_4f_moments_of_Sm_μB": {"Ce": 0.99}, "spin_polarisation_at_fermi_level_percent_without_the_4f_moments_of_Sm": 8, "with_spin_orbit": {"sizes_of_spin_moments_without_the_4f_moments_of_Sm_μB": {"Ce": 0.96}, "net_spin_moment_without_the_4f_moments_of_Sm_μB_per_formula_unit": 2.19}, "without_it_on_the_same_k_points": {"sizes_of_spin_moments_without_the_4f_moments_of_Sm_μB": {"Ce": 0.98}, "net_spin_moment_without_the_4f_moments_of_Sm_μB_per_formula_unit": 2.24}, "list_of_orders": [{"order": "spins opposed in none of the Ce–Ce pairs at 3.33 Å, all at 3.96 Å, all at 4.94 Å, none at 6.33 Å and half at 9.92 Å", "energy_meV_per_magnetic_atom": -2.7}, {"order": "spins opposed in none of the Ce–Ce pairs at 3.33 Å, none at 3.96 Å, all at 4.94 Å, all at 6.33 Å and all at 9.92 Å", "energy_meV_per_magnetic_atom": -1.7}, {"order": "spins opposed in none of the Ce–Ce pairs at 3.33 Å, all at 3.96 Å, none at 4.94 Å, all at 6.33 Å and half at 9.92 Å", "energy_meV_per_magnetic_atom": -1.6}, {"order": "spins opposed in none of the Ce–Ce pairs at 3.33 Å, none at 3.96 Å, none at 4.94 Å, none at 6.33 Å and all at 9.92 Å", "energy_meV_per_magnetic_atom": 0.0}, {"order": "parallel spins", "energy_meV_per_magnetic_atom": 0}]}, "ground_state": {"method": "r²SCAN+rVV10", "program": "our DFT code", "energy_above_hull_meV_per_atom": 0}, "notes_on_the_results": {"notes": ["The values with spin–orbit coupling rest on a further run, with no atom moved and the spins started along c. All the others leave it out. That run, and the one without it on the same k-points, are VASP's in r²SCAN, since our DFT code can't add it with our PAW files that hold 4f electrons in the core. VASP's hold them there too. A small change in Ce's spin doesn't show that the coupling matters little.", "By their coarse meshes of k-points, the list's energies can be several meV off.", "r²SCAN leaves the 4f electron of trivalent Ce at the Fermi level, which can make an insulator a metal. A partly filled 4f shell has several states in r²SCAN, and a calculation can end in one that is up to 0.1 eV per atom above the lowest. Sm is really divalent in salts such as its diiodide, but is held trivalent here. This crystal's salt-forming anions can't take three electrons from each Sm, so it may really hold Sm²⁺, with another gap, volume and energy, or lie above a mixture that does.", "The magnetic order is undecided, since the lowest states are too close to rank with confidence. One of them has opposed spins and no net moment, and the values are for another. The pairs that Br bridges at over 140° are Ce–Br–Ce at 6.32 Å (180°).", "This is the lowest state found from 13 collinear starts. The list's distances and energies, per Ce, are from rougher runs with fewer k-points, on the structure to which parallel spins first relaxed. With the two compared states relaxed and with the full k-points, the best other state lies 3.2 meV per Ce higher. The list leaves out further states, from +0.6 up.", "Parallel spins gain 6.9 meV per Ce by a distortion that changes the crystal's symmetry, to which an opposed order led, and the comparison allows for that. Much of that gain may come from another filling of the f orbitals, and not from the atoms' moves."]}}